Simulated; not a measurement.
{"formula": "YO", "space_group": "P-3m1", "property": "Bader charges", "method": {"name": "r²SCAN+rVV10, with Bader's analysis of the density", "program": "our DFT code", "known_error": "In our tests on over 100 crystals, our DFT code's and VASP's mean charges of an element differed by 0.01 e in the median, and by about 0.3 e at most, in perchlorates, where our DFT code's match a calculation with all the electrons."}, "notes": ["A Bader charge is not an oxidation state: in a salt it's usually smaller, and in an alloy it also counts how the atoms share the space.", "Our own script averages the atoms' charges, and gives any maximum of the density on a bond between two like atoms of a non-metal or metalloid to those atoms."], "caution": "The crystal's structure or ground state is in some doubt; see the notes after the results.", "structure": {"cell": {"a": 3.72, "c": 6.246}, "sites": [["Y", "2d", "1/3", "2/3", 0.2323], ["O", "2d", "1/3", "2/3", 0.859]], "relaxed_in": "r²SCAN+rVV10", "starting_structure": "a calculated one from the Alexandria database"}, "values": {"mean_charges_e": {"Y": 1.84, "O": -1.49}, "mean_basin_volumes_Å3": {"Y": 17.7, "O": 15.1}, "electrons_outside_the_atoms_per_formula_unit": 0.35}, "ground_state": {"method": "r²SCAN+rVV10", "program": "our DFT code", "energy_above_hull_meV_per_atom": 78, "magnetic_order": "none"}, "notes_on_the_results": {"notes": ["The density has maxima away from the nuclei, whose 0.35 electrons per formula unit belong to no atom.", "The basins leave out 12% of the cell, where the density is under 0.001 electrons per bohr³ or belongs to no atom.", "The remaining notes are on the crystal's structure and ground state.", "At its size, the gap in r²SCAN+rVV10 is typically 20 to 40% too narrow, by our tests, and can be under half the real one."]}, "run_times": {"this_property": ["Our DFT code, r²SCAN+rVV10 single point with Bader charges (4 atoms, 600 k-points): 8 s on 4 vCPUs (AMD EPYC)."]}}